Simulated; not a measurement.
{"formula": "LaCuOS", "space_group": "P4/nmm", "property": "relaxed structure and ground state", "method": {"name": "r²SCAN+rVV10", "program": "dft", "in_general": "The crystal is relaxed with density functional theory in a plane-wave PAW code, using r²SCAN+rVV10, with spin. That is r²SCAN, a meta-GGA functional, with the nonlocal rVV10 term for dispersion forces. DFT starts from a learned potential's guess (PET-MAD or PET-OMat) where that lies near the starting structure, and from the starting structure too where the guess goes far. A few collinear magnetic orders are tried wherever a moment survives, and the relaxation keeps the starting symmetry unless such an order lowers it. All this is at 0 K, for perfectly ordered crystals, without zero-point energy, spin–orbit coupling or a Hubbard U."}, "values": {"volume_Å3_per_atom": 16.65, "density_g_per_cm3": 6.25, "formation_energy_eV_per_atom": -2.301, "cohesive_energy_eV_per_atom": 5.87, "band_gap_eV": 1.91, "least_direct_gap_eV": 1.91, "magnetic_order": "none"}, "structure": {"origin_choice": 2, "cell": {"a": 3.966, "c": 8.466}, "sites": [["La", "2c", 0.25, 0.25, 0.3503], ["Cu", "2a", 0.75, 0.25, 0], ["O", "2b", 0.75, 0.25, 0.5], ["S", "2c", 0.25, 0.25, 0.841]], "relaxed_in": "r²SCAN+rVV10", "starting_structure": "a measured one from the Crystallography Open Database", "before_relaxation": {"space_group": "P4/nmm", "origin_choice": 2, "cell": {"a": 3.996, "c": 8.517}, "sites": [["La", "2c", 0.25, 0.25, 0.3522], ["Cu", "2a", 0.75, 0.25, 0], ["O", "2b", 0.75, 0.25, 0.5], ["S", "2c", 0.25, 0.25, 0.839]]}}, "measured": ["Measured at an unlisted temperature: a = 3.996 Å and c = 8.517 Å (Ueda and Hosono, Thin Solid Films 411, 115, 2002; COD 1532334). The relaxed volume is 2.1% smaller. In the measured cell, the relaxed fractional coordinates put every atom within 0.02 Å of its measured place."], "notes_on_the_results": {"notes": ["Relaxed LaCuOS: space group P4/nmm, 8 atoms in the primitive cell, 16.65 Å³ per atom, 6.25 g/cm³", "Neighbours: La has 4 O at 2.35 Å and 4 S at 3.24 Å. Cu has 4 S at 2.40 Å and 4 Cu at 2.80 Å [CuS₄ tetrahedron]. O has 4 La at 2.35 Å. S has 4 Cu at 2.40 Å and 4 La at 3.24 Å. The shortest La–Cu distance is 3.57 Å and La–La 3.78 Å.", "Formation energy: −2.301 eV per atom, from double hcp La (space group P6_3/mmc), fcc Cu (space group Fm-3m), O₂ molecules and orthorhombic S₈ (space group Fddd).", "Magnetism: no moments survive from a start with parallel spins.", "Band gap (r²SCAN+rVV10): 1.91 eV, direct, at Γ."]}, "run_times": {"this_calculation": ["r²SCAN+rVV10 single point, 2 runs (8 atoms): 6 s (64 k-points, spin-polarised) and 7 s (294 k-points) on 4 vCPUs (Intel Xeon).", "r²SCAN+rVV10 relaxation (8 atoms, 64 k-points, 6 steps): 13 s on 4 vCPUs (Intel Xeon).", "r²SCAN+rVV10 single point with band energies, 2 runs (8 atoms, 64 k-points): 9 s (bands at 3 k-points) and 11 s (bands at 63 k-points) on 4 vCPUs (Intel Xeon).", "Together these used 3.1 vCPU-minutes."]}}